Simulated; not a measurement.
{"formula": "TcSbO2F8", "space_group": "P2_1/c", "property": "band gap", "method": {"name": "HSE06, without phonons or spin–orbit coupling, but for the values that name the coupling", "program": "dft"}, "notes": ["The change that spin–orbit coupling makes to the gap is from HSE06 made self-consistent with it."], "structure": {"cell": {"a": 7.082, "b": 10.261, "c": 11.381, "beta": 126.04}, "sites": [["Tc", "4e", 0.0022, 0.1725, 0.155], ["Sb", "4e", 0.402, 0.0177, 0.6824], ["O", "4e", 0.053, 0.5259, 0.3144], ["O", "4e", 0.2548, 0.7437, 0.4439], ["F", "4e", 0.0435, 0.1348, 0.0151], ["F", "4e", 0.1296, 0.2507, 0.3292], ["F", "4e", 0.1756, 0.1497, 0.6462], ["F", "4e", 0.1885, 0.6126, 0.1451], ["F", "4e", 0.2825, 0.0186, 0.4859], ["F", "4e", 0.3783, 0.1189, 0.2828], ["F", "4e", 0.3807, 0.6461, 0.7781], ["F", "4e", 0.4765, 0.5148, 0.6203]], "relaxed_in": "r²SCAN+rVV10", "starting_structure": "a measured one from the Crystallography Open Database"}, "values": {"band_gap_eV": 5.02, "gap_type": "direct", "valence_top_at": "Γ", "conduction_bottom_at": "Γ", "least_direct_gap_eV": 5.02, "band_gap_with_spin_orbit_eV": 4.99, "least_direct_gap_with_spin_orbit_eV": 4.99}, "ground_state": {"method": "r²SCAN+rVV10", "program": "dft", "energy_above_hull_meV_per_atom": 0, "band_gap_eV": 3.72, "band_gap_with_spin_orbit_eV": 3.7, "magnetic_order": "none"}, "notes_on_the_results": {"notes": ["The remaining notes are on the crystal's structure and ground state.", "Its volume ends 7% smaller than in the measured structure from which it began. The calculation leaves out thermal and zero-point expansion."], "on_the_method": {"known_error": "In our tests on 35 oxides of early transition metals to which it gave over 4 eV, HSE06's gap was always wider than the measured one, mostly an edge of absorption, by 1.0 eV on average."}}, "run_times": {"this_property": ["HSE06 single point with band energies (48 atoms, 12 k-points, bands at 6 k-points): 35 s on 32 vCPUs (AMD EPYC).", "HSE06 single point with band energies (48 atoms, 8 k-points, bands at 1 k-point): 44 s on 16 vCPUs (AMD EPYC).", "HSE06+SOC single point with band energies (48 atoms, 8 k-points, bands at 1 k-point): 2.7 min on 32 vCPUs (AMD EPYC).", "Together these used 1.9 vCPU-hours."]}}